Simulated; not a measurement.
{"molecule": "MeNHNH2", "what": "The cross section and rate for the ionisation of methylhydrazine by electrons, with its polarisability, in the gas", "formula": "CH6N2", "smiles": "CNN", "about": "Each species is calculated as one molecule in vacuum, in its lowest form found. Molecules are chosen to fill series, and some have never been made.", "series": ["The ions of hydrazines, in the gas"], "method": {"structure": "The lowest form found of the neutral, a singlet, from starts that the learned potential OrbMol-v2 proposed. It was relaxed in ωB97X-D3(BJ), in PySCF.", "cross_section": "The binary-encounter-Bethe (BEB) model of Kim and Rudd (Phys. Rev. A 50, 3954), a formula with no fitted constant, on the binding and kinetic energies of Hartree–Fock orbitals from PySCF 2.15.1. Those are in def2-TZVP. The level with the largest share (100%) of the orbital that ωB97X-D3(BJ)'s ion lacks is moved to ωB97M-V's vertical ionisation energy, as is any that lies above that, and the others keep Hartree–Fock's energies, which are often too deep. The rates depend strongly on those levels, so they're rougher than the peak. It's the total over all the ions that a collision gives, but leaves out excitation followed by autoionisation. Orbitals of like energies are listed together.", "on_G₀W₀'s_levels": "The same sum, on ωB97X-D3(BJ)'s orbitals in that basis, with their binding energies from PySCF's G₀W₀ (density-fitted, by analytic continuation), and with no level moved. Each estimates a band of the photoelectron spectrum, without spin–orbit coupling, though beyond about 20 eV a real band often breaks up into satellites. Levels that DFT puts deeper than 40 eV only keep DFT's energies, and are marked so. A level's make-up is Löwdin's, in the free atoms' orbitals.", "dipole_and_polarisability": "ωB97M-V without its VV10 term, in PySCF, with all electrons in x2c-TZVPPall and diffuse functions. The polarisability is the electronic part alone, from the dipole in small static fields."}, "checks_against_measurements": ["On 13 measured peak cross sections of main-group molecules (etchants, CO2 and halides of Si, Ga, Ge and Sn), BEB on Hartree–Fock's levels is off by a mean of 1.54 Å² (20.6%), and it misses the limits that were set beforehand (20% in values, 50% in their differences, and 85% of those with the right sign). Its mean signed error is -9.8%, and its largest is 3.71 Å². Its differences between related molecules are 38% off, and 10 of the 11 that are clearly not zero have the right sign. On those 13, BEB on G₀W₀'s levels is off by 22.7%, and misses the limits too. On 7 more (alcohols, oxides of nitrogen and C2H2), which are too few to judge, the two are off by 12.5% and 20.6%, or 16.1% and 19.5% with a rough value for SiMe4.", "The rates, and the cross sections away from the peak, aren't checked.", "On 240 measured photoelectron bands up to 20 eV, of 50 small closed-shell molecules with no metal (matched in order), G₀W₀ is off by a mean of 0.24 eV (1.6%) and at most 1.0 eV, which passes the limit of 3% that was set beforehand. On 58 measured first bands of closed shells, many with heavy atoms, G₀W₀ is off by a mean of 0.15 eV (1.3%) and at most 0.5 eV, which passes the limit of 3% that was set beforehand. Radicals' aren't checked.", "On 16 measured polarisabilities (of hydrides, halides, three metallocenes and OsO4), ωB97M-V is off by a mean of 0.31 Å³ (3.6%), which passes the limit of 6% that was set beforehand, as do its trends. Its mean signed error is -2.2%, and its largest is 0.93 Å³. Its differences between related molecules are 11% off, and 23 of the 23 that are clearly not zero have the right sign."], "vertical_ionisation_energy_eV": {"ωB97M-V": 9.38, "PBE0-D3(BJ)": 9.24, "r²SCAN-D4": 9.13, "B2GP-PLYP-D3(BJ)": 9.38, "CCSD(T)": 9.46}, "Hartree–Fock_orbitals_[binding_eV,kinetic_eV,electrons]": [[10.5, 45.3, 2, "moved to the ionisation energy"], [11.1, 47.1, 2], [14.4, 32.9, 2], [15.4, 30.5, 2], [16.9, 39.9, 2], [17.6, 35.0, 2], [18.6, 34.1, 2], [24.2, 39.6, 2], [28.5, 48.1, 2], [34.6, 49.6, 2], [306.0, 435.9, 2], [423.6, 602.0, 4]], "BEB_cross_section_Å²": {"10 eV": 0.0747, "12 eV": 0.401, "15 eV": 1.02, "20 eV": 2.48, "30 eV": 4.92, "50 eV": 7.14, "70 eV": 7.73, "100 eV": 7.65, "200 eV": 6.2, "500 eV": 3.69, "1000 eV": 2.25}, "its_peak": {"eV": 80, "Å²": 7.77}, "BEB_rate_coefficient_for_Maxwellian_electrons_m³_per_s": {"kT = 2 eV": {"value": 2e-16, "with_the_methods'_highest_and_lowest_ionisation_energies": [1.9e-16, 2.2e-16]}, "kT = 3 eV": {"value": 1.5e-15, "with_the_methods'_highest_and_lowest_ionisation_energies": [1.5e-15, 1.6e-15]}, "kT = 5 eV": {"value": 9.4e-15, "with_the_methods'_highest_and_lowest_ionisation_energies": [9.3e-15, 9.9e-15]}, "kT = 10 eV": {"value": 5e-14, "with_the_methods'_highest_and_lowest_ionisation_energies": [5e-14, 5.1e-14]}}, "on_G₀W₀'s_levels": {"G₀W₀_levels_[binding_eV,kinetic_eV,electrons,make-up]": [[9.6, 46.3, 2, "76% N 2p"], [10.2, 47.9, 2, "83% N 2p"], [13.9, 33.5, 2, "40% C 2p, 38% H 1s"], [14.7, 30.9, 2, "46% C 2p, 33% H 1s"], [16.0, 40.5, 2, "52% N 2p, 28% C 2p"], [16.6, 36.0, 2, "53% N 2p, 25% H 1s"], [17.4, 35.1, 2, "63% N 2p, 24% H 1s"], [21.9, 40.7, 2, "34% H 1s, 24% C 2s"], [25.3, 48.9, 2, "36% N 2s, 25% H 1s"], [30.1, 50.7, 2, "63% N 2s"], [280.0, 435.5, 2, "99% C 1s", "DFT's"], [392.3, 601.5, 4, "100% N 1s", "DFT's"]], "BEB_cross_section_Å²": {"10 eV": 0.0482, "12 eV": 0.473, "15 eV": 1.17, "20 eV": 2.85, "30 eV": 5.49, "50 eV": 7.84, "70 eV": 8.41, "100 eV": 8.28, "200 eV": 6.67, "500 eV": 3.95, "1000 eV": 2.4}, "its_peak": {"eV": 78, "Å²": 8.44}, "BEB_rate_coefficient_for_Maxwellian_electrons_m³_per_s": {"kT = 2 eV": 2.2e-16, "kT = 3 eV": 1.7e-15, "kT = 5 eV": 1.1e-14, "kT = 10 eV": 5.6e-14}, "agreement": "Its first level, at 9.57 eV, is 2% above ωB97M-V's vertical ionisation energy. Its peak is 9% above that on Hartree–Fock's levels, and its rate at kT = 3 eV is 14% above theirs."}, "in_ωB97M-V": {"dipole_moment_D": 1.74, "mean_polarisability_Å³": 5.26}, "atoms_in_ωB97X-D3(BJ)_Å": "C 0.000 0.000 0.000; N 1.151 0.034 0.887; N 2.396 0.107 0.212; H -0.101 0.965 -0.505; H 0.067 -0.786 -0.772; H -0.904 -0.170 0.590; H 1.176 -0.796 1.465; H 2.355 -0.381 -0.682; H 2.594 1.082 0.022", "run_times": ["ωB97X-D3(BJ) relaxations of a neutral species, with its vibrations, and its single points in four functionals and with spin–orbit coupling, and its ions at that structure, its Hartree–Fock orbitals and its dipole in small fields, in PySCF (9 atoms): 178 s on 4 vCPUs (AMD EPYC).", "ωB97X-D3(BJ) single points of a neutral and its cation, with the neutral's Hartree–Fock orbitals and G0W0 levels, in PySCF (9 atoms): 16 s on 4 vCPUs (AMD EPYC)."]}